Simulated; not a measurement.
{"formula": "Sr2InGa7", "space_group": "P-4m2", "property": "plasma frequency and Fermi velocity", "method": {"name": "r²SCAN", "program": "The DFT code and BoltzTraP2 26.3.1", "known_error": "In our tests on 28 metals, its plasma frequencies missed the measured ones by 13% in the median and were mostly too high, most of all in the magnets Fe and FeSn, at 1.7 and 2.6 times the measured."}, "caution": "Some of these results are doubtful; see the notes after them.", "structure": {"cell": {"a": 4.496, "c": 10.843}, "sites": [["Sr", "2g", 0, 0.5, 0.258], ["In", "1a", 0, 0, 0], ["Ga", "1b", 0.5, 0.5, 0], ["Ga", "1c", 0.5, 0.5, 0.5], ["Ga", "1d", 0, 0, 0.5], ["Ga", "2g", 0, 0.5, 0.6275], ["Ga", "2g", 0, 0.5, 0.8582]], "relaxed_in": "r²SCAN", "starting_structure": "a calculated one from the Alexandria database"}, "values": {"plasma_frequency_eV": null, "rms_fermi_velocity_1e5_m_per_s": null, "resistivity_times_mean_free_path_1e-16_ohm_m2": null}, "ground_state": {"method": "r²SCAN", "program": "dft", "energy_above_hull_meV_per_atom": 12, "magnetic_order": "none"}, "notes_on_the_results": {"notes": ["The sums over the Fermi surface are at 300 K, without spin–orbit coupling. The plasma frequency is Drude's, unscreened. All electrons are taken to have one mean free path λ, which isn't calculated. Correlations that make electrons heavier are left out. The figures below failed a check, so they are only a guide, and aren't given as values.", "The plasma frequency is 4.60 eV in the ab plane and 2.44 along c, with a root mean square of 4.01. The root-mean-square velocity is 8.62 × 10⁵ m/s. On their own k-mesh, these sums have 0.18 states per eV and atom at the Fermi level.", "The resistivity times λ is 22.0 × 10⁻¹⁶ Ω m² in the ab plane and 66.7 along c, with a harmonic mean of 28.4.", "These figures aren't quite converged: between the two densest k-meshes that were used, the lowest, the middle and the highest plasma frequency differ by 0.00, 0.16 and 0.16 eV, and their root mean square by 3%.", "These figures fail our check of the slopes at some points, where the interpolated ones are about 6% too shallow."]}, "run_times": {"this_property": ["r²SCAN single point with band energies (10 atoms, 196 k-points, bands at 50 k-points): 26 s on 4 vCPUs (Intel Xeon).", "r²SCAN single point with band energies, 17 runs (10 atoms, 196 k-points): from 13 s (bands at 105 k-points) to 96 s (bands at 2,232 k-points) on 16 vCPUs (AMD EPYC), summing to 14 min.", "BoltzTraP2, band interpolation and Boltzmann transport, 5 runs (10 atoms, 5 bands): from 6 s (50 irreducible k-points) to 23 s (1,536 irreducible k-points) on 4 vCPUs (AMD EPYC), summing to 56 s.", "BoltzTraP2, band interpolation and Boltzmann transport, 2 runs (10 atoms, 5 bands): 88 s (4,125 irreducible k-points) and 13 min (11,160 irreducible k-points) on 32 vCPUs (AMD EPYC).", "Together these used 12 vCPU-hours."]}}